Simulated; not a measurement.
{"formula": "Sr6La3Cu3Ti3O20", "space_group": "Cm", "property": "orbital make-up of the electronic states", "method": {"name": "r²SCAN, with Löwdin's projections of the states", "program": "our DFT code", "known_error": "In our tests on 61 crystals, our DFT code and VASP agreed within 0.05 eV on a centre and 1 point on a share nine times in ten, but another choice of orbitals often changes a share by 10 to 60% of itself, and typically moves a centre by 0.1 eV, or by 0.3 for an early metal's d and 0.7 for a metal's p."}, "notes": ["Our DFT code projects the states on free atoms' orbitals, made orthogonal by Löwdin's method, and our own script averages over energy, so counts and shares are approximate.", "A shell's centre is the mean energy of the middle 80% of its filled states, over all its element's atoms, and its marks are the means around their 10% and 90% points. Its count includes its share of the bonds, so a formally empty shell has one too.", "What a shell has below the lowest energy that is counted, as in the 2s bands of N, O and F, is left out, so its count can be short.", "Energies are from the valence-band top, and states are counted down to −12 eV. A shell may have gaps between its marks, so its centre is a mean and needn't be a level. Weight in a distant band can pull a mark far out, and the centre too.", "The shares of the highest filled and the lowest empty state are means over any states that are degenerate with them. Those within 0.3 eV can differ, since a flatter band nearby can outweigh that state.", "The rest of the states lies in shells that aren't named, such as most elements' outer s, or in no orbital, as between the atoms. Most metals' empty p shells aren't projected on, so their neighbours' counts and shares take in part of that weight.", "The empty d shell of Sr is projected on for the shares, and not for the counts.", "The d shells of Sr and La are wide enough to take in part of the neighbours' states, so their weight in the filled states can be too high.", "The f shell of La is empty in the free atom, so its count is mixed in from other states, and its weight in the filled states depends much on the projection.", "The remaining notes are on the crystal's structure and ground state.", "r²SCAN can choose the wrong magnetic order, or give one to a crystal that really has none."], "caution": "The crystal's structure or ground state is in some doubt; see the notes after the results.", "structure": {"cell": {"a": 20.599, "b": 3.882, "c": 11.622, "beta": 100.82}, "sites": [["Sr", "2a", 0, 0, 0], ["Sr", "2a", 0.0018, 0, 0.3234], ["Sr", "2a", 0.0059, 0, 0.6683], ["Sr", "2a", 0.1835, 0, 0.4046], ["Sr", "2a", 0.187, 0, 0.7069], ["Sr", "2a", 0.8221, 0, 0.9427], ["La", "2a", 0.1877, 0, 0.0626], ["La", "2a", 0.8244, 0, 0.5928], ["La", "2a", 0.8257, 0, 0.2778], ["Cu", "2a", 0.4062, 0, 0.1335], ["Cu", "2a", 0.4147, 0, 0.4674], ["Cu", "2a", 0.5953, 0, 0.5277], ["Ti", "2a", 0.4073, 0, 0.7986], ["Ti", "2a", 0.5979, 0, 0.2001], ["Ti", "2a", 0.6019, 0, 0.8592], ["O", "2a", 0.0867, 0, 0.5253], ["O", "2a", 0.104, 0, 0.1952], ["O", "2a", 0.1039, 0, 0.8676], ["O", "2a", 0.3029, 0, 0.4277], ["O", "2a", 0.3046, 0, 0.1129], ["O", "2a", 0.3118, 0, 0.7448], ["O", "2a", 0.4021, 0, 0.9582], ["O", "2a", 0.4121, 0, 0.3053], ["O", "2a", 0.4176, 0, 0.6316], ["O", "2a", 0.5056, 0, 0.1572], ["O", "2a", 0.5058, 0, 0.8394], ["O", "2a", 0.5956, 0, 0.3608], ["O", "2a", 0.5973, 0, 0.696], ["O", "2a", 0.6045, 0, 0.0322], ["O", "2a", 0.7005, 0, 0.905], ["O", "2a", 0.703, 0, 0.2215], ["O", "2a", 0.713, 0, 0.5668], ["O", "2a", 0.9047, 0, 0.1359], ["O", "2a", 0.9077, 0, 0.7946], ["O", "2a", 0.9173, 0, 0.4664]], "relaxed_in": "r²SCAN", "starting_structure": "a calculated one from the Materials Project"}, "values": {"filled_shells": {"La 5d": {"electrons_per_atom": 1.2, "centre_eV": -3.13, "lower_mark_eV": -4.9, "upper_mark_eV": -1.7}, "La 4f": {"electrons_per_atom": 0.2, "centre_eV": -2.27, "lower_mark_eV": -4.3, "upper_mark_eV": -1.2}, "Cu 3d": {"electrons_per_atom": 9.1, "centre_eV": -3.02, "lower_mark_eV": -5.3, "upper_mark_eV": -1.0}, "Ti 3d": {"electrons_per_atom": 2.0, "centre_eV": -4.24, "lower_mark_eV": -5.4, "upper_mark_eV": -2.4}, "O 2p": {"electrons_per_atom": 5.0, "centre_eV": -2.95, "lower_mark_eV": -5.1, "upper_mark_eV": -1.3}}, "shares_within_0.3_eV_of_the_valence_band_top_percent": {"O 2p": 56, "Cu 3d": 36, "Ti 3d": 1, "Sr 4d": 1, "the rest": 5}, "shares_within_0.3_eV_of_the_conduction_band_bottom_percent": {"Cu 3d": 47, "O 2p": 42, "Ti 3d": 3, "La 5d": 1, "Sr 4d": 1, "the rest": 6}, "shares_of_the_highest_filled_state_percent": {"O 2p": 59, "Cu 3d": 34, "Ti 3d": 1, "Sr 4d": 1, "the rest": 4}, "shares_of_the_lowest_empty_state_percent": {"Cu 3d": 49, "O 2p": 40, "Ti 3d": 3, "La 5d": 1, "Sr 4d": 1, "the rest": 6}}, "ground_state": {"method": "r²SCAN", "program": "our DFT code", "energy_above_hull_meV_per_atom": 15, "magnetic_order": "antiferromagnetic"}, "notes_on_the_results": {"notes": ["The remaining notes are on the crystal's structure and ground state.", "The crystal's relaxation began in space group P1 with 35 atoms in the primitive cell, and ended within 0.03 Å of the higher symmetry of space group Cm.", "Without a U, the gap in r²SCAN of a compound with moments on an open d shell can be several times too narrow."]}, "run_times": {"this_property": ["Our DFT code, r²SCAN single point with density of states, 2 runs (70 atoms, 36 k-points, 240-point k-mesh for the density of states, spin-polarised): 57 to 66 min each on 16 vCPUs (AMD EPYC).", "Of these, the runs added for the analysis of the shells (methods run: r²SCAN) used 18 vCPU-hours.", "Of these, the runs added for the analysis of the band edges (methods run: r²SCAN) used 15 vCPU-hours.", "A calculation may also rest on runs that weren't added for it."]}}